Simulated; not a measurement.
{"material": "P-62m TaN(10-10) on I4/mcm Nb₅Si₃(101)", "family": "joints between two conductors", "design": {"substrate": "Nb5Si3", "film": "TaN", "fit": 1}, "method": "One abrupt interface between two stoichiometric slabs in vacuum, at 0 K, with the film strained to the substrate. Indices are on the axes of each space group's standard setting. Each crystal was relaxed beforehand in r²SCAN+rVV10 in VASP. The learned potential PET-MAD ranked its faces and endings, and with D3 chose the arrangement, and but for magnetic metals and some other magnets set the film's thinning and inner displacements and each slab's far face, which DFT holds as they are. r²SCAN+rVV10 in our DFT code (PAW, 480 eV, dipole correction) relaxed up to 6 Å on each side of the interface, and the same atoms of each slab alone, for up to three pairs of endings. The values are those of the pair with the highest work of separation less the cost of its two cuts, which is the potential's less what the bare slabs gain in DFT.", "check_against_measurements": {"summary": "The works were compared with published values for 30 pairs. The 6 pairs of solid elements, whose values rest on estimated surface energies, were 0.27 J/m² off (root mean square), but the 24 of a metal on a carbide, nitride or boride, mostly measured as liquid drops and then raised by 28% (the median by which the solid metals' calculated surface energies exceed their liquids' measured surface tensions), were 1.3 J/m² too high on average, and their differences hardly beat predicting none (1.15 against 1.26 J/m²). The work functions of 41 faces, nearly all of elements, were 0.31 eV off, and 0.11 eV too low on average. Works between other compounds, and the distance, are unchecked. About a fifth of the library was added after this comparison: most of its magnets, ordered alloys and semimetals, every crystal of over 24 atoms, and those with Pr, Nd or a noble gas.", "properties": {"work of separation": {"bar": "missed, with an error in a change of 1.18 J/m², against a bar of 0.45 and 1.44 for predicting no change", "least_change_taken_as_resolved": "1.45 J/m²"}, "contact potential": {"bar": "missed, with an error in a change of 0.41 eV, against a bar of 0.30 and 0.82 for predicting no change", "least_change_taken_as_resolved": "0.45 eV"}}}, "warnings": ["Nothing tests how far the two crystals would react in time, or whether this interface could be grown. Other faces, endings or oxygen contents can give very different values."], "substrate": {"formula": "Nb5Si3", "space_group": "I4/mcm", "lattice_lengths_A": [10.031, 10.031, 5.051], "face": "(101)", "cells_in_the_ending": 1, "outer_planes_before_relaxing": "NbSi, Nb₂Si at 0.4 Å, Si at 0.8 Å, Nb at 1.2 Å", "on_the_relaxed_bare_face": "each element's outermost atom lies at a depth of 0.0 Å for Si and 0.1 Å for Nb", "bare_work_function_eV": 4.01}, "film": {"formula": "TaN", "space_group": "P-62m", "lattice_lengths_A": [5.193, 5.193, 2.905], "face": "(10-10)", "cells_in_the_ending": 1, "outer_planes_before_relaxing": "TaN, TaN at 1.6 Å, TaN at 2.9 Å", "on_the_relaxed_bare_face": "each element's outermost atom lies at a depth of 0.0 Å for Ta and 0.1 Å for N", "note": "The lattice lengths are the unstrained crystal's, and the bare levels the strained film's.", "bare_work_function_eV": 3.89}, "fit": "4 cells of TaN(10-10) on 1 of Nb₅Si₃(101), with [1-216] along [1-1-1], in 56.3 Å² and 120 atoms; the film is strained by −3.4% and −3.4% in the plane and +2.6% along its normal", "values": {"work_of_separation_J_per_m2": 4.95, "shortest_distance_across_A": 2.12, "contact_potential_eV": -0.12}, "standard_errors": {}, "definitions": {"work_of_separation_J_per_m2": "The energy to part the interface into two relaxed slabs, with the film still strained.", "shortest_distance_across_A": "The shortest distance between an atom of the substrate and one of the film.", "contact_potential_eV": "The film's work function less the substrate's, on the bare faces that join."}, "search": ["the learned potential PET-MAD, with D3's dispersion, relaxed 126 placings of 9 pairs of endings, and has a work of separation of 5.25 J/m² for this one", "Nb₅Si₃ ends, before relaxing and in one cell of its face, in NbSi, Nb₂Si at 0.4 Å, Si at 0.8 Å, Nb at 1.2 Å", "TaN ends, before relaxing and in one cell of its face, in TaN, TaN at 1.6 Å, TaN at 2.9 Å"], "other_endings": ["in the same DFT with Nb₅Si₃ ending in Nb, Nb at 0.7 Å, NbSi at 1.2 Å, Nb₂Si at 1.5 Å and TaN ending in TaN, TaN at 1.8 Å, which ranks 0.19 J/m² behind: contact potential +1.06 eV and work of separation 4.96 J/m², with a bare work function of 3.70 eV for Nb₅Si₃, a bare work function of 4.75 eV for TaN and N–Nb nearest across (its joined cell's furthest atom, of Nb, moved 0.81 Å)", "in the same DFT with TaN ending in TaN, TaN at 1.4 Å, TaN at 3.0 Å, which ranks 0.38 J/m² behind: contact potential +0.78 eV and work of separation 4.50 J/m², with a bare work function of 4.79 eV for TaN and N–Si nearest across (its joined cell's furthest atom, of Si, moved 0.65 Å)"], "bonding": "shortest distance across 2.12 Å (N–Nb, the film's atom first); contacts within 1.17 times their covalent radii and 0.7 Å of both atoms' shortest: N–Nb 10.7 per nm² at 2.12–2.32 Å, Ta–Si 10.7 per nm² at 2.43–3.00 Å, Ta–Nb 1.8 per nm² at 2.84 Å", "structure": {"cell_A": [[7.529, 0.0, 0.0], [0.847, 7.481, 0.0], [0.0, 0.0, 40.32]], "symbols": "Nb Nb Si Nb Nb Si Nb Si Nb Nb Si Nb Nb Si Nb Si Nb Nb Si Nb Nb Si Nb Si Nb Nb Si Nb Nb Si Nb Si Nb Nb Si Nb Nb Si Nb Si Nb Nb Si Nb Nb Si Nb Si Ta N N Ta Ta N Ta N N Ta Ta N Ta N N Ta Ta N Ta N N Ta Ta N Ta N N Ta Ta N Ta N N Ta Ta N Ta N N Ta Ta N Ta N N Ta Ta N Ta N N Ta Ta N Ta N N Ta Ta N Ta N N Ta Ta N Ta N N Ta Ta N", "substrate_atoms": 48, "positions_from_the_learned_potential_A": [[3.0, 5.72, 7.0], [7.12, 3.26, 7.62], [3.1, 0.52, 7.79], [5.98, 6.36, 8.14], [0.52, 0.54, 8.0], [4.67, 4.06, 7.92], [2.25, 3.02, 8.4], [0.88, 5.34, 8.51], [5.2, 1.67, 8.96], [3.3, 5.85, 9.59], [7.6, 2.21, 10.01], [6.19, 4.5, 10.22], [8.02, 7.15, 10.33], [3.83, 3.39, 10.4], [2.44, 1.14, 10.55], [5.39, 7.01, 10.78], [1.42, 4.2, 11.17], [5.37, 1.84, 11.87], [2.25, 6.52, 12.24], [4.34, 4.9, 12.48], [7.15, 6.39, 12.62], [2.97, 2.65, 12.62], [0.57, 1.53, 12.76], [6.73, 3.8, 13.01], [3.5, 0.18, 13.41], [1.59, 4.36, 14.1], [5.88, 0.74, 14.49], [4.52, 3.02, 14.71], [6.29, 5.63, 14.92], [2.11, 1.87, 14.84], [1.58, 7.1, 15.03], [3.68, 5.51, 15.29], [7.26, 2.73, 15.59], [3.64, 0.36, 16.35], [8.07, 5.06, 16.83], [2.66, 3.42, 16.86], [5.41, 4.88, 17.21], [1.28, 1.15, 17.12], [6.39, 0.08, 17.23], [4.89, 2.29, 17.56], [2.7, 6.25, 18.08], [7.26, 2.82, 18.3], [5.17, 7.02, 18.78], [2.77, 1.64, 19.52], [4.65, 3.99, 19.7], [0.32, 0.55, 19.39], [7.3, 5.69, 19.63], [1.79, 4.05, 19.07], [1.01, 4.03, 33.33], [1.08, 6.06, 33.28], [6.13, 0.4, 32.28], [6.98, 5.78, 31.95], [2.22, 4.78, 30.39], [0.88, 6.28, 30.43], [7.02, 5.72, 28.88], [6.19, 0.33, 28.59], [1.18, 5.94, 27.61], [4.51, 0.11, 27.32], [8.09, 6.65, 25.8], [5.91, 0.66, 25.78], [1.17, 3.85, 24.27], [1.18, 5.95, 24.01], [6.14, 0.38, 22.87], [7.01, 5.73, 22.73], [2.25, 4.88, 21.31], [0.88, 6.29, 21.32], [6.45, 2.16, 33.33], [6.52, 4.19, 33.28], [4.89, 6.01, 32.28], [4.88, 3.91, 31.95], [7.66, 2.91, 30.39], [6.32, 4.41, 30.43], [4.93, 3.85, 28.88], [4.95, 5.94, 28.59], [6.62, 4.07, 27.61], [3.27, 5.72, 27.32], [6.0, 4.76, 25.79], [4.68, 6.26, 25.8], [6.6, 1.99, 24.23], [6.61, 4.07, 23.98], [4.93, 5.95, 22.99], [4.94, 3.84, 22.67], [7.69, 2.92, 21.07], [6.31, 4.41, 21.16], [4.36, 0.29, 33.33], [4.42, 2.32, 33.28], [2.79, 4.14, 32.28], [2.79, 2.04, 31.95], [5.56, 1.04, 30.39], [4.22, 2.54, 30.43], [2.84, 1.98, 28.88], [2.85, 4.07, 28.59], [4.52, 2.2, 27.61], [1.17, 3.85, 27.32], [3.91, 2.89, 25.79], [2.58, 4.38, 25.8], [4.51, 0.12, 24.26], [4.53, 2.21, 23.98], [2.87, 4.06, 23.03], [2.85, 1.97, 22.71], [5.63, 0.97, 20.94], [4.23, 2.44, 21.12], [3.11, 5.9, 33.33], [2.33, 0.45, 33.28], [0.7, 2.27, 32.28], [0.7, 0.17, 31.95], [4.32, 6.65, 30.39], [2.13, 0.67, 30.43], [0.74, 0.11, 28.88], [0.76, 2.2, 28.59], [2.43, 0.33, 27.61], [6.61, 1.98, 27.32], [1.81, 1.03, 25.8], [0.47, 2.52, 25.78], [3.26, 5.73, 24.28], [2.43, 0.34, 24.0], [0.76, 2.24, 22.93], [0.74, 0.12, 22.72], [4.31, 6.63, 21.18], [2.17, 0.63, 21.3]], "relaxed_positions_A": [[3.0, 5.72, 7.0], [7.12, 3.26, 7.62], [3.1, 0.52, 7.79], [5.98, 6.36, 8.14], [0.52, 0.54, 8.0], [4.67, 4.06, 7.92], [2.25, 3.02, 8.4], [0.88, 5.34, 8.51], [5.2, 1.67, 8.96], [3.3, 5.85, 9.59], [7.6, 2.21, 10.01], [6.19, 4.5, 10.22], [8.02, 7.15, 10.33], [3.83, 3.39, 10.4], [2.44, 1.14, 10.55], [5.39, 7.01, 10.78], [1.42, 4.2, 11.17], [5.37, 1.84, 11.87], [2.25, 6.52, 12.24], [4.34, 4.9, 12.48], [7.15, 6.39, 12.62], [2.97, 2.65, 12.62], [0.57, 1.53, 12.76], [6.73, 3.8, 13.01], [3.5, 0.18, 13.41], [1.59, 4.36, 14.1], [5.88, 0.74, 14.49], [4.52, 3.01, 14.73], [6.3, 5.63, 14.92], [2.11, 1.86, 14.85], [1.57, 7.1, 15.05], [3.69, 5.51, 15.3], [7.27, 2.71, 15.62], [3.65, 0.36, 16.37], [8.07, 5.05, 16.83], [2.64, 3.41, 16.87], [5.4, 4.85, 17.22], [1.28, 1.15, 17.16], [6.38, 0.07, 17.25], [4.88, 2.29, 17.6], [2.68, 6.25, 18.11], [7.27, 2.83, 18.34], [5.15, 6.94, 18.82], [2.78, 1.66, 19.55], [4.68, 3.98, 19.73], [0.32, 0.55, 19.42], [7.32, 5.69, 19.66], [1.82, 4.05, 19.13], [1.03, 4.02, 33.37], [1.1, 6.06, 33.33], [6.15, 0.4, 32.33], [6.99, 5.78, 31.99], [2.24, 4.78, 30.43], [0.9, 6.28, 30.48], [7.04, 5.72, 28.93], [6.21, 0.33, 28.63], [1.2, 5.94, 27.65], [4.53, 0.11, 27.36], [8.1, 6.65, 25.85], [5.92, 0.67, 25.83], [1.19, 3.85, 24.31], [1.2, 5.94, 24.06], [6.18, 0.36, 22.96], [7.04, 5.72, 22.77], [2.27, 4.88, 21.37], [0.9, 6.27, 21.37], [6.47, 2.15, 33.37], [6.53, 4.19, 33.33], [4.9, 6.01, 32.33], [4.9, 3.91, 31.99], [7.67, 2.91, 30.43], [6.33, 4.41, 30.48], [4.95, 3.85, 28.93], [4.96, 5.94, 28.63], [6.63, 4.07, 27.65], [3.28, 5.72, 27.36], [6.01, 4.77, 25.84], [4.68, 6.27, 25.84], [6.62, 1.98, 24.29], [6.64, 4.06, 24.03], [4.97, 5.94, 23.05], [4.97, 3.83, 22.71], [7.7, 2.93, 21.15], [6.34, 4.42, 21.21], [4.37, 0.28, 33.37], [4.44, 2.32, 33.33], [2.81, 4.14, 32.33], [2.81, 2.04, 31.99], [5.58, 1.04, 30.43], [4.24, 2.54, 30.48], [2.85, 1.98, 28.93], [2.87, 4.07, 28.63], [4.54, 2.2, 27.65], [1.19, 3.85, 27.36], [3.92, 2.9, 25.83], [2.58, 4.4, 25.85], [4.53, 0.11, 24.31], [4.56, 2.19, 24.03], [2.9, 4.04, 23.1], [2.87, 1.96, 22.75], [5.63, 0.99, 21.03], [4.24, 2.45, 21.18], [3.12, 5.9, 33.37], [2.35, 0.45, 33.33], [0.71, 2.27, 32.33], [0.71, 0.17, 31.99], [4.33, 6.65, 30.43], [2.14, 0.67, 30.48], [0.76, 0.11, 28.93], [0.77, 2.2, 28.63], [2.44, 0.33, 27.65], [6.62, 1.98, 27.36], [1.82, 1.04, 25.84], [0.48, 2.53, 25.84], [3.28, 5.72, 24.32], [2.45, 0.33, 24.06], [0.79, 2.2, 23.0], [0.76, 0.12, 22.75], [4.33, 6.64, 21.24], [2.19, 0.63, 21.34]], "largest_force_eV_per_A": 0.062}, "run_times": ["structure search with the learned potential PET-MAD and D3 (120 atoms): 362 s on 16 vCPUs (AMD EPYC).", "r²SCAN+rVV10 relaxation of a slab in our DFT code, 8 runs (48 to 120 atoms): 32 to 314 s each on 16 vCPUs (AMD EPYC, Intel Xeon).", "r²SCAN+rVV10 single point of a slab in our DFT code, 8 runs (48 to 120 atoms): 33 to 277 s each on 16 vCPUs (AMD EPYC)."]}